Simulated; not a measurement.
{"formula": "PuCl6", "space_group": "R-3", "property": "orbital make-up of the electronic states", "method": {"name": "r²SCAN+rVV10, with Löwdin's projections of the states", "program": "our DFT code", "known_error": "In our tests on 61 crystals, our DFT code and VASP agreed within 0.05 eV on a centre and 1 point on a share nine times in ten, but another choice of orbitals often changes a share by 10 to 60% of itself, and typically moves a centre by 0.1 eV, or by 0.3 for an early metal's d and 0.7 for a metal's p."}, "notes": ["Our DFT code projects the states on free atoms' orbitals, made orthogonal by Löwdin's method, and our own script averages over energy, so counts and shares are approximate.", "A shell's centre is the mean energy of the middle 80% of its filled states, over all its element's atoms, and its marks are the means around their 10% and 90% points. Its count includes its share of the bonds, so a formally empty shell has one too.", "Energies are from the valence-band top, and states are counted down to −12 eV, or −17 for Pu 6d and Cl 3p. A shell may have gaps between its marks, so its centre is a mean and needn't be a level. Weight in a distant band can pull a mark far out, and the centre too.", "In reality the 5f states of Pu are much changed by spin–orbit coupling and by correlation, which are left out, so their figures are only a rough guide.", "The shares of the highest filled and the lowest empty state are means over any states that are degenerate with them. Those within 0.3 eV can differ, since a flatter band nearby can outweigh that state.", "The rest of the states lies in shells that aren't named, such as most elements' outer s, or in no orbital, as between the atoms. Most metals' empty p shells aren't projected on, so their neighbours' counts and shares take in part of that weight.", "The d shell of Pu is wide enough to take in part of the neighbours' states, so its weight in the filled states can be too high.", "The remaining notes are on the crystal's structure and ground state.", "A partly filled 5f shell has several states in r²SCAN, and a calculation can end in one that is up to 0.1 eV per atom above the lowest, with another gap and another ranking of the magnetic orders.", "r²SCAN puts the filled 5f levels of plutonium too high and the empty ones too low, so the real gap may be much wider than r²SCAN's, as it was by 1.5 to 2 eV in our tests of three dioxides.", "With spin–orbit coupling a gap in r²SCAN+rVV10 is usually too narrow, so it needn't be nearer the real one than the gap without.", "r²SCAN+rVV10 can choose the wrong magnetic order, or give one to a crystal that really has none."], "caution": "The crystal's structure or ground state is in some doubt; see the notes after the results.", "structure": {"cell": {"a": 6.248, "c": 17.337}, "sites": [["Pu", "3a", 0, 0, 0], ["Cl", "18f", -0.0047, 0.3163, 0.9175]], "relaxed_in": "r²SCAN+rVV10", "starting_structure": "a calculated one, made by putting other elements into a structure from the Materials Project or the Crystallography Open Database and relaxing it with the learned potential PET-OMat"}, "values": {"filled_shells": {"Pu 6d": {"electrons_per_atom": 2.6, "centre_eV": null, "lower_mark_eV": null, "upper_mark_eV": -1.9}, "Pu 5f": {"electrons_per_atom": 4.9, "centre_eV": -1.56, "lower_mark_eV": -2.3, "upper_mark_eV": -0.5}, "Cl 3p": {"electrons_per_atom": 5.1, "centre_eV": -1.74, "lower_mark_eV": -3.1, "upper_mark_eV": -0.6}}, "shares_within_0.3_eV_of_the_valence_band_top_percent": {"Cl 3p": 61, "Pu 5f": 38, "the rest": 1}, "shares_within_0.3_eV_of_the_conduction_band_bottom_percent": {"Pu 5f": 65, "Cl 3p": 33, "the rest": 2}, "shares_of_the_highest_filled_state_percent": {"Cl 3p": 62, "Pu 5f": 37, "the rest": 1}, "shares_of_the_lowest_empty_state_percent": {"Pu 5f": 79, "Cl 3p": 19, "the rest": 1}, "other_spins_edge_below_the_valence_band_top_eV": 0.49, "other_spins_edge_above_the_conduction_band_bottom_eV": 0.95, "top_and_bottom_have_opposite_spins": false}, "ground_state": {"method": "r²SCAN+rVV10", "program": "our DFT code", "energy_above_hull_meV_per_atom": 157, "magnetic_order": "ferromagnetic", "kind_of_order_is_decided_in_this_method": false}, "notes_on_the_results": {"notes": ["Part of Pu 6d lies far down, among the s bands, which pull its lower mark down to −14.2 eV, and can pull its centre too, which comes out at −5.61 eV, so neither is given as a value.", "The remaining notes are on the crystal's structure and ground state.", "The ground state's moments on plutonium are the spins alone, without the orbital moments that spin–orbit coupling brings. The real moments on plutonium, and their order, may be quite different, or they may vanish.", "The magnetic order is undecided, since the lowest states are too close to rank with confidence.", "The gap depends on the order: in r²SCAN+rVV10 and on the same k-points, another state, with opposed spins and no net moment, has a gap that is 0.08 eV wider."]}, "run_times": {"this_property": ["Our DFT code, r²SCAN+rVV10 single point with density of states (7 atoms, 6×6×6 k-mesh, 11×11×11 k-mesh for the density of states, spin-polarised): 37 s on 16 vCPUs (Intel Xeon)."]}}